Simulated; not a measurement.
{"formula": "CuGaSeS", "space_group": "I2_12_12_1", "property": "shifts of the vibrations at Γ with pressure", "method": {"name": "harmonic modes at Γ, from force constants by perturbation theory in r²SCAN, in cells with 2% less and more volume, with the shape and atoms relaxed", "program": "The DFT code, with our own scripts for the modes and their slopes", "known_error": "In our tests on 14 insulators without moments, half of 62 measured slopes, all under 10 cm⁻¹ per GPa, were met within 0.4, and nine in ten within 1.1."}, "notes": ["A Grüneisen parameter is −d ln ν/d ln V, and a slope is that times the frequency over the bulk modulus, both at zero pressure and 0 K.", "In our tests, two codes' Grüneisen parameters differed by up to 0.15 for lines above 170 cm⁻¹, and mostly by up to 0.4 for those from 90 to 150, and none under 90 was compared. For a line near 90 cm⁻¹ that pressure softens fast, they were −5.9 and −4.4.", "Polar modes are taken at their transverse frequencies.", "The remaining notes are on the crystal's structure and ground state.", "r²SCAN puts Cu's and Ag's filled d levels too high, so such a compound's gap is typically 0.6 to 1.1 eV too narrow, and can close."], "values": {"highest_mode_slope_cm-1_per_GPa": 6.5, "highest_mode_gruneisen_parameter": 1.52, "least_gruneisen_parameter_of_modes_from_50_cm-1": -1.0, "modes": [{"frequency_cm-1": 68, "symmetry": "B2", "allowed_in": "Raman and infrared", "gruneisen_parameter": -1.0, "slope_cm-1_per_GPa": -0.8, "kinetic_energy_and_motion": "Cu 65%, Se 17%"}, {"frequency_cm-1": 79, "symmetry": "B3", "allowed_in": "Raman and infrared", "gruneisen_parameter": -0.3, "slope_cm-1_per_GPa": -0.3, "kinetic_energy_and_motion": "Cu 65%"}, {"frequency_cm-1": 90, "symmetry": "B1", "allowed_in": "Raman and infrared", "gruneisen_parameter": 0.5, "slope_cm-1_per_GPa": 0.6, "kinetic_energy_and_motion": "Cu 45%, Ga 33%, Se 18%"}, {"frequency_cm-1": 98, "symmetry": "A", "allowed_in": "Raman", "gruneisen_parameter": 0.9, "slope_cm-1_per_GPa": 1.1, "kinetic_energy_and_motion": "Cu 66%, Ga 16%"}, {"frequency_cm-1": 103, "symmetry": "B2", "allowed_in": "Raman and infrared", "gruneisen_parameter": -0.1, "slope_cm-1_per_GPa": -0.1, "kinetic_energy_and_motion": "Ga 42%, Se 32%, Cu 23%"}, {"frequency_cm-1": 114, "symmetry": "B3", "allowed_in": "Raman and infrared", "gruneisen_parameter": 0.6, "slope_cm-1_per_GPa": 0.8, "kinetic_energy_and_motion": "Ga 57%, Cu 30%"}, {"frequency_cm-1": 148, "symmetry": "B3", "allowed_in": "Raman and infrared", "gruneisen_parameter": 2.0, "slope_cm-1_per_GPa": 3.8, "kinetic_energy_and_motion": "Cu 61%, Ga 20%, Se 18%"}, {"frequency_cm-1": 170, "symmetry": "B2", "allowed_in": "Raman and infrared", "gruneisen_parameter": 2.1, "slope_cm-1_per_GPa": 4.6, "kinetic_energy_and_motion": "Cu 52%, Ga 40%"}, {"frequency_cm-1": 177, "symmetry": "A", "allowed_in": "Raman", "gruneisen_parameter": 1.56, "slope_cm-1_per_GPa": 3.6, "kinetic_energy_and_motion": "Se 42%, Cu 32%, Ga 26%"}, {"frequency_cm-1": 185, "symmetry": "B2", "allowed_in": "Raman and infrared", "gruneisen_parameter": 2.45, "slope_cm-1_per_GPa": 5.9, "kinetic_energy_and_motion": "Se 64%, Cu 32%"}, {"frequency_cm-1": 187, "symmetry": "B1", "allowed_in": "Raman and infrared", "gruneisen_parameter": 2.2, "slope_cm-1_per_GPa": 5.3, "kinetic_energy_and_motion": "Se 73%, Cu 24%"}, {"frequency_cm-1": 226, "symmetry": "A", "allowed_in": "Raman", "gruneisen_parameter": 1.29, "slope_cm-1_per_GPa": 3.8, "kinetic_energy_and_motion": "Ga 44%, Se 41%"}, {"frequency_cm-1": 228, "symmetry": "B1", "allowed_in": "Raman and infrared", "gruneisen_parameter": 1.4, "slope_cm-1_per_GPa": 4.1, "kinetic_energy_and_motion": "Se 68%, Ga 24%"}, {"frequency_cm-1": 250, "symmetry": "B2", "allowed_in": "Raman and infrared", "gruneisen_parameter": 1.58, "slope_cm-1_per_GPa": 5.1, "kinetic_energy_and_motion": "Se 52%, Ga 48%"}, {"frequency_cm-1": 251, "symmetry": "B3", "allowed_in": "Raman and infrared", "gruneisen_parameter": 1.22, "slope_cm-1_per_GPa": 4.0, "kinetic_energy_and_motion": "Ga 63%, Se 33%"}, {"frequency_cm-1": 271, "symmetry": "B3", "allowed_in": "Raman and infrared", "gruneisen_parameter": 2.3, "slope_cm-1_per_GPa": 8.1, "kinetic_energy_and_motion": "S 77%, Cu 17%; stretches Cu–S"}, {"frequency_cm-1": 281, "symmetry": "B1", "allowed_in": "Raman and infrared", "gruneisen_parameter": 1.72, "slope_cm-1_per_GPa": 6.2, "kinetic_energy_and_motion": "S 88%; stretches Cu–S"}, {"frequency_cm-1": 317, "symmetry": "B2", "allowed_in": "Raman and infrared", "gruneisen_parameter": 1.7, "slope_cm-1_per_GPa": 7.0, "kinetic_energy_and_motion": "S 70%, Ga 27%; stretches Ga–S"}, {"frequency_cm-1": 323, "symmetry": "A", "allowed_in": "Raman", "gruneisen_parameter": 1.69, "slope_cm-1_per_GPa": 7.0, "kinetic_energy_and_motion": "S 83%; stretches Ga–S and Cu–S"}, {"frequency_cm-1": 329, "symmetry": "B3", "allowed_in": "Raman and infrared", "gruneisen_parameter": 1.61, "slope_cm-1_per_GPa": 6.8, "kinetic_energy_and_motion": "S 81%, Ga 18%; stretches Ga–S"}, {"frequency_cm-1": 333, "symmetry": "B1", "allowed_in": "Raman and infrared", "gruneisen_parameter": 1.52, "slope_cm-1_per_GPa": 6.5, "kinetic_energy_and_motion": "S 87%; stretches Ga–S"}], "bulk_modulus_GPa": 77, "percent_change_of_axes_for_1_percent_of_volume": {"a": 0.35, "b": 0.33, "c": 0.32}}, "structure": {"cell": {"a": 5.437, "b": 5.477, "c": 10.821}, "sites": [["Cu", "4c", 0, 0.25, 0.1101], ["Ga", "4c", 0, 0.25, 0.6216], ["Se", "4a", 0.7593, 0, 0.25], ["S", "4b", 0.25, 0.9949, 0]], "relaxed_in": "r²SCAN", "starting_structure": "a calculated one from the Materials Project"}, "ground_state": {"method": "r²SCAN", "program": "dft", "energy_above_hull_meV_per_atom": 8, "magnetic_order": "none"}, "notes_on_the_results": {"notes": ["A separate calculation of its harmonic spectrum, by frozen waves, found no imaginary mode at its own wavevectors."]}, "run_times": {"this_property": ["r²SCAN relaxation in a fixed cell, 6 runs (8 atoms, 245 k-points): from 8 s (1 step) to 17 s (4 steps) on 16 vCPUs (AMD EPYC), summing to 72 s.", "r²SCAN DFPT Γ-point phonons with their ground state, 3 runs (8 atoms, 128 k-points): 17 to 28 s each on 16 vCPUs (AMD EPYC), summing to 68 s.", "Together these used 37 vCPU-minutes."]}}